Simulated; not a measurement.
{"series": "Core levels after adsorption of IMe on amorphous SiO₂", "what_changes": "how the surface is ended", "about": "These values are gathered from the members' own records, and the series may have further members that aren't given here. A pair of members is compared in the methods that have both. The methods disagree on it if two put it in opposite orders, each by more than any stated margin, and it's otherwise too close to tell if one is within that margin. Signs are counted likewise. A percentage is null where the mean size is within the margin. Agreement between methods doesn't show that they're right.", "quantities": [{"quantity": "C 1s binding energy from the clean face's vacuum level, in eV", "methods_and_checks": ["Plane-wave PAW DFT in VASP 6.6.1, as the difference of total energies with and without a core hole, corrected on a surface for the hole's periodic images. Each functional takes the same structure, which r²SCAN+rVV10 in our DFT code relaxed, mostly from a learned potential's proposal. Each element's binding energies are tied to one measured line, so the functionals' agreement on their size shows little, and it's their changes between members that test them. The runs have a frozen core, and on our test molecules r²SCAN's 2p shifts of Al, Si, P and S were on average 6 to 7% larger than all-electron PySCF's, by up to 0.6 eV, and some metals' were off by as large a share or more. A small shift whose initial- and final-state parts nearly cancel can be off by a larger one. A member with unlike atoms of an element gives the sort that its note names. Unless the quantity names an element, that atom can be of another element from one member to the next, as the one that binds comes first. Outside metals each face has its own zero, its vacuum level, so a change of binding energy between faces includes that of their potentials, and spectra wouldn't show it as it stands. Members can differ in their site and coverage, and their own records have the known errors."], "members": [{"member": "amorphous SiO₂ with 4.1 Si–CH₃ per nm²", "note": "1s of C in IMe, bonded to 2 N, and to Si of the surface; its sort is unchecked against measurements", "r²SCAN": 291.42, "HSE06": 291.61, "PBEsol": 291.45}, {"member": "amorphous SiO₂ with 4.1 F per nm²", "note": "1s of C in IMe, bonded to 2 N, and to Si of the surface; its sort is unchecked against measurements", "r²SCAN": 292.26, "HSE06": 292.45, "PBEsol": 292.29}, {"member": "amorphous SiO₂ with 4.1 OH per nm²", "note": "1s of C in IMe, bonded to 2 N, and to Si of the surface; its sort is unchecked against measurements", "r²SCAN": 292.12, "HSE06": 292.34, "PBEsol": 292.18}, {"member": "dried amorphous SiO₂, with strained, exposed Si and 1.4 free OH per nm²", "note": "1s of C in IMe, bonded to 2 N, and to Si of the surface; its sort is unchecked against measurements", "r²SCAN": 292.37, "HSE06": 292.58, "PBEsol": 292.41}], "agreement": {"margin": 0.1, "all methods": {"on_each_member's_sign": {"agree": 4, "disagree": 0}, "on_each_pair's_order": {"agree": 6, "disagree": 0}}, "HSE06 against r²SCAN": {"on_each_member's_sign": {"agree": 4, "disagree": 0}, "on_each_pair's_order": {"agree": 6, "disagree": 0}, "mean_difference": 0.202, "mean_absolute_difference_as_percent_of_the_mean_size": 0.1, "mean_absolute_difference_in_changes_between_members_as_percent_of_their_mean_size": 3.7}, "PBEsol against r²SCAN": {"on_each_member's_sign": {"agree": 4, "disagree": 0}, "on_each_pair's_order": {"agree": 6, "disagree": 0}, "mean_difference": 0.04, "mean_absolute_difference_as_percent_of_the_mean_size": 0.0, "mean_absolute_difference_in_changes_between_members_as_percent_of_their_mean_size": 3.3}}}, {"quantity": "shift from free IMe's C bonded to 2 N, in eV", "methods_and_checks": ["Plane-wave PAW DFT in VASP 6.6.1, as the difference of total energies with and without a core hole, corrected on a surface for the hole's periodic images. Each functional takes the same structure, which r²SCAN+rVV10 in our DFT code relaxed, mostly from a learned potential's proposal. Each element's binding energies are tied to one measured line, so the functionals' agreement on their size shows little, and it's their changes between members that test them. The runs have a frozen core, and on our test molecules r²SCAN's 2p shifts of Al, Si, P and S were on average 6 to 7% larger than all-electron PySCF's, by up to 0.6 eV, and some metals' were off by as large a share or more. A small shift whose initial- and final-state parts nearly cancel can be off by a larger one. A member with unlike atoms of an element gives the sort that its note names. Unless the quantity names an element, that atom can be of another element from one member to the next, as the one that binds comes first. Outside metals each face has its own zero, its vacuum level, so a change of binding energy between faces includes that of their potentials, and spectra wouldn't show it as it stands. Members can differ in their site and coverage, and their own records have the known errors."], "members": [{"member": "amorphous SiO₂ with 4.1 Si–CH₃ per nm²", "note": "1s of C in IMe, bonded to 2 N, and to Si of the surface; counted from free IMe's C bonded to 2 N; its sort is unchecked against measurements", "r²SCAN": 1.37, "HSE06": 1.37, "PBEsol": 1.26}, {"member": "amorphous SiO₂ with 4.1 F per nm²", "note": "1s of C in IMe, bonded to 2 N, and to Si of the surface; counted from free IMe's C bonded to 2 N; its sort is unchecked against measurements", "r²SCAN": 2.21, "HSE06": 2.21, "PBEsol": 2.11}, {"member": "amorphous SiO₂ with 4.1 OH per nm²", "note": "1s of C in IMe, bonded to 2 N, and to Si of the surface; counted from free IMe's C bonded to 2 N; its sort is unchecked against measurements", "r²SCAN": 2.07, "HSE06": 2.1, "PBEsol": 1.99}, {"member": "dried amorphous SiO₂, with strained, exposed Si and 1.4 free OH per nm²", "note": "1s of C in IMe, bonded to 2 N, and to Si of the surface; counted from free IMe's C bonded to 2 N; its sort is unchecked against measurements", "r²SCAN": 2.32, "HSE06": 2.34, "PBEsol": 2.23}], "agreement": {"margin": 0.1, "all methods": {"on_each_member's_sign": {"agree": 4, "disagree": 0}, "on_each_pair's_order": {"agree": 6, "disagree": 0}}, "HSE06 against r²SCAN": {"on_each_member's_sign": {"agree": 4, "disagree": 0}, "on_each_pair's_order": {"agree": 6, "disagree": 0}, "mean_difference": 0.0125, "mean_absolute_difference_as_percent_of_the_mean_size": 0.6, "mean_absolute_difference_in_changes_between_members_as_percent_of_their_mean_size": 3.7}, "PBEsol against r²SCAN": {"on_each_member's_sign": {"agree": 4, "disagree": 0}, "on_each_pair's_order": {"agree": 6, "disagree": 0}, "mean_difference": -0.095, "mean_absolute_difference_as_percent_of_the_mean_size": 4.8, "mean_absolute_difference_in_changes_between_members_as_percent_of_their_mean_size": 3.3}}}, {"quantity": "N 1s binding energy from the clean face's vacuum level, in eV", "methods_and_checks": ["Plane-wave PAW DFT in VASP 6.6.1, as the difference of total energies with and without a core hole, corrected on a surface for the hole's periodic images. Each functional takes the same structure, which r²SCAN+rVV10 in our DFT code relaxed, mostly from a learned potential's proposal. Each element's binding energies are tied to one measured line, so the functionals' agreement on their size shows little, and it's their changes between members that test them. The runs have a frozen core, and on our test molecules r²SCAN's 2p shifts of Al, Si, P and S were on average 6 to 7% larger than all-electron PySCF's, by up to 0.6 eV, and some metals' were off by as large a share or more. A small shift whose initial- and final-state parts nearly cancel can be off by a larger one. A member with unlike atoms of an element gives the sort that its note names. Unless the quantity names an element, that atom can be of another element from one member to the next, as the one that binds comes first. Outside metals each face has its own zero, its vacuum level, so a change of binding energy between faces includes that of their potentials, and spectra wouldn't show it as it stands. Members can differ in their site and coverage, and their own records have the known errors."], "members": [{"member": "amorphous SiO₂ with 4.1 Si–CH₃ per nm²", "note": "1s of N in IMe, bonded to 3 C; its sort is unchecked against measurements", "r²SCAN": 406.55, "HSE06": 406.59, "PBEsol": 406.58}, {"member": "amorphous SiO₂ with 4.1 F per nm²", "note": "1s of N in IMe, bonded to 3 C; its sort is unchecked against measurements", "r²SCAN": 407.28, "HSE06": 407.35, "PBEsol": 407.32}, {"member": "amorphous SiO₂ with 4.1 OH per nm²", "note": "1s of N in IMe, bonded to 3 C; its sort is unchecked against measurements", "r²SCAN": 407.21, "HSE06": 407.28, "PBEsol": 407.27}, {"member": "dried amorphous SiO₂, with strained, exposed Si and 1.4 free OH per nm²", "note": "1s of N in IMe, bonded to 3 C; its sort is unchecked against measurements", "r²SCAN": 407.46, "HSE06": 407.58, "PBEsol": 407.52}], "agreement": {"margin": 0.1, "all methods": {"on_each_member's_sign": {"agree": 4, "disagree": 0}, "on_each_pair's_order": {"agree": 5, "disagree": 0, "too_close_to_tell": 1}}, "HSE06 against r²SCAN": {"on_each_member's_sign": {"agree": 4, "disagree": 0}, "on_each_pair's_order": {"agree": 5, "disagree": 0, "too_close_to_tell": 1}, "mean_difference": 0.075, "mean_absolute_difference_as_percent_of_the_mean_size": 0.0, "mean_absolute_difference_in_changes_between_members_as_percent_of_their_mean_size": 8.6}, "PBEsol against r²SCAN": {"on_each_member's_sign": {"agree": 4, "disagree": 0}, "on_each_pair's_order": {"agree": 5, "disagree": 0, "too_close_to_tell": 1}, "mean_difference": 0.0475, "mean_absolute_difference_as_percent_of_the_mean_size": 0.0, "mean_absolute_difference_in_changes_between_members_as_percent_of_their_mean_size": 3.9}}}, {"quantity": "shift from free IMe's N bonded to 3 C, in eV", "methods_and_checks": ["Plane-wave PAW DFT in VASP 6.6.1, as the difference of total energies with and without a core hole, corrected on a surface for the hole's periodic images. Each functional takes the same structure, which r²SCAN+rVV10 in our DFT code relaxed, mostly from a learned potential's proposal. Each element's binding energies are tied to one measured line, so the functionals' agreement on their size shows little, and it's their changes between members that test them. The runs have a frozen core, and on our test molecules r²SCAN's 2p shifts of Al, Si, P and S were on average 6 to 7% larger than all-electron PySCF's, by up to 0.6 eV, and some metals' were off by as large a share or more. A small shift whose initial- and final-state parts nearly cancel can be off by a larger one. A member with unlike atoms of an element gives the sort that its note names. Unless the quantity names an element, that atom can be of another element from one member to the next, as the one that binds comes first. Outside metals each face has its own zero, its vacuum level, so a change of binding energy between faces includes that of their potentials, and spectra wouldn't show it as it stands. Members can differ in their site and coverage, and their own records have the known errors."], "members": [{"member": "amorphous SiO₂ with 4.1 Si–CH₃ per nm²", "note": "1s of N in IMe, bonded to 3 C; counted from free IMe's N bonded to 3 C; its sort is unchecked against measurements", "r²SCAN": 0.74, "HSE06": 0.75, "PBEsol": 0.62}, {"member": "amorphous SiO₂ with 4.1 F per nm²", "note": "1s of N in IMe, bonded to 3 C; counted from free IMe's N bonded to 3 C; its sort is unchecked against measurements", "r²SCAN": 1.48, "HSE06": 1.51, "PBEsol": 1.36}, {"member": "amorphous SiO₂ with 4.1 OH per nm²", "note": "1s of N in IMe, bonded to 3 C; counted from free IMe's N bonded to 3 C; its sort is unchecked against measurements", "r²SCAN": 1.4, "HSE06": 1.44, "PBEsol": 1.31}, {"member": "dried amorphous SiO₂, with strained, exposed Si and 1.4 free OH per nm²", "note": "1s of N in IMe, bonded to 3 C; counted from free IMe's N bonded to 3 C; its sort is unchecked against measurements", "r²SCAN": 1.66, "HSE06": 1.74, "PBEsol": 1.56}], "agreement": {"margin": 0.1, "all methods": {"on_each_member's_sign": {"agree": 4, "disagree": 0}, "on_each_pair's_order": {"agree": 5, "disagree": 0, "too_close_to_tell": 1}}, "HSE06 against r²SCAN": {"on_each_member's_sign": {"agree": 4, "disagree": 0}, "on_each_pair's_order": {"agree": 5, "disagree": 0, "too_close_to_tell": 1}, "mean_difference": 0.04, "mean_absolute_difference_as_percent_of_the_mean_size": 3.0, "mean_absolute_difference_in_changes_between_members_as_percent_of_their_mean_size": 7.7}, "PBEsol against r²SCAN": {"on_each_member's_sign": {"agree": 4, "disagree": 0}, "on_each_pair's_order": {"agree": 5, "disagree": 0, "too_close_to_tell": 1}, "mean_difference": -0.107, "mean_absolute_difference_as_percent_of_the_mean_size": 8.1, "mean_absolute_difference_in_changes_between_members_as_percent_of_their_mean_size": 3.9}}}, {"quantity": "shift from free IMe's C bonded to 3 H and N, in eV", "methods_and_checks": ["Plane-wave PAW DFT in VASP 6.6.1, as the difference of total energies with and without a core hole, corrected on a surface for the hole's periodic images. Each functional takes the same structure, which r²SCAN+rVV10 in our DFT code relaxed, mostly from a learned potential's proposal. Each element's binding energies are tied to one measured line, so the functionals' agreement on their size shows little, and it's their changes between members that test them. The runs have a frozen core, and on our test molecules r²SCAN's 2p shifts of Al, Si, P and S were on average 6 to 7% larger than all-electron PySCF's, by up to 0.6 eV, and some metals' were off by as large a share or more. A small shift whose initial- and final-state parts nearly cancel can be off by a larger one. A member with unlike atoms of an element gives the sort that its note names. Unless the quantity names an element, that atom can be of another element from one member to the next, as the one that binds comes first. Outside metals each face has its own zero, its vacuum level, so a change of binding energy between faces includes that of their potentials, and spectra wouldn't show it as it stands. Members can differ in their site and coverage, and their own records have the known errors."], "members": [{"member": "amorphous SiO₂ with 4.1 Si–CH₃ per nm²", "note": "1s of C in IMe, bonded to 3 H and N; counted from free IMe's C bonded to 3 H and N; its sort is unchecked against measurements", "r²SCAN": -0.45, "HSE06": -0.45, "PBEsol": -0.55}, {"member": "amorphous SiO₂ with 4.1 F per nm²", "note": "1s of C in IMe, bonded to 3 H and N; counted from free IMe's C bonded to 3 H and N; its sort is unchecked against measurements", "r²SCAN": 0.56, "HSE06": 0.58, "PBEsol": 0.48}, {"member": "amorphous SiO₂ with 4.1 OH per nm²", "note": "1s of C in IMe, bonded to 3 H and N; counted from free IMe's C bonded to 3 H and N; its sort is unchecked against measurements", "r²SCAN": 0.48, "HSE06": 0.51, "PBEsol": 0.42}, {"member": "dried amorphous SiO₂, with strained, exposed Si and 1.4 free OH per nm²", "note": "1s of C in IMe, bonded to 3 H and N; counted from free IMe's C bonded to 3 H and N; its sort is unchecked against measurements", "r²SCAN": 0.56, "HSE06": 0.59, "PBEsol": 0.5}], "agreement": {"margin": 0.1, "all methods": {"on_each_member's_sign": {"agree": 4, "disagree": 0}, "on_each_pair's_order": {"agree": 3, "disagree": 0, "too_close_to_tell": 3}}, "HSE06 against r²SCAN": {"on_each_member's_sign": {"agree": 4, "disagree": 0}, "on_each_pair's_order": {"agree": 3, "disagree": 0, "too_close_to_tell": 3}, "mean_difference": 0.02, "mean_absolute_difference_as_percent_of_the_mean_size": 3.9, "mean_absolute_difference_in_changes_between_members_as_percent_of_their_mean_size": 3.2}, "PBEsol against r²SCAN": {"on_each_member's_sign": {"agree": 4, "disagree": 0}, "on_each_pair's_order": {"agree": 3, "disagree": 0, "too_close_to_tell": 3}, "mean_difference": -0.075, "mean_absolute_difference_as_percent_of_the_mean_size": 14.6, "mean_absolute_difference_in_changes_between_members_as_percent_of_their_mean_size": 4.5}}}, {"quantity": "shift from free IMe's C bonded to H, C and N, in eV", "methods_and_checks": ["Plane-wave PAW DFT in VASP 6.6.1, as the difference of total energies with and without a core hole, corrected on a surface for the hole's periodic images. Each functional takes the same structure, which r²SCAN+rVV10 in our DFT code relaxed, mostly from a learned potential's proposal. Each element's binding energies are tied to one measured line, so the functionals' agreement on their size shows little, and it's their changes between members that test them. The runs have a frozen core, and on our test molecules r²SCAN's 2p shifts of Al, Si, P and S were on average 6 to 7% larger than all-electron PySCF's, by up to 0.6 eV, and some metals' were off by as large a share or more. A small shift whose initial- and final-state parts nearly cancel can be off by a larger one. A member with unlike atoms of an element gives the sort that its note names. Unless the quantity names an element, that atom can be of another element from one member to the next, as the one that binds comes first. Outside metals each face has its own zero, its vacuum level, so a change of binding energy between faces includes that of their potentials, and spectra wouldn't show it as it stands. Members can differ in their site and coverage, and their own records have the known errors."], "members": [{"member": "amorphous SiO₂ with 4.1 Si–CH₃ per nm²", "note": "1s of C in IMe, bonded to H, C and N; counted from free IMe's C bonded to H, C and N; its sort is unchecked against measurements", "r²SCAN": 0.51, "HSE06": 0.52, "PBEsol": 0.42}, {"member": "amorphous SiO₂ with 4.1 F per nm²", "note": "1s of C in IMe, bonded to H, C and N; counted from free IMe's C bonded to H, C and N; its sort is unchecked against measurements", "r²SCAN": 1.13, "HSE06": 1.14, "PBEsol": 1.05}, {"member": "amorphous SiO₂ with 4.1 OH per nm²", "note": "1s of C in IMe, bonded to H, C and N; counted from free IMe's C bonded to H, C and N; its sort is unchecked against measurements", "r²SCAN": 1.2, "HSE06": 1.24, "PBEsol": 1.14}, {"member": "dried amorphous SiO₂, with strained, exposed Si and 1.4 free OH per nm²", "note": "1s of C in IMe, bonded to H, C and N; counted from free IMe's C bonded to H, C and N; its sort is unchecked against measurements", "r²SCAN": 1.47, "HSE06": 1.5, "PBEsol": 1.39}], "agreement": {"margin": 0.1, "all methods": {"on_each_member's_sign": {"agree": 4, "disagree": 0}, "on_each_pair's_order": {"agree": 5, "disagree": 0, "too_close_to_tell": 1}}, "HSE06 against r²SCAN": {"on_each_member's_sign": {"agree": 4, "disagree": 0}, "on_each_pair's_order": {"agree": 5, "disagree": 0, "too_close_to_tell": 1}, "mean_difference": 0.0225, "mean_absolute_difference_as_percent_of_the_mean_size": 2.1, "mean_absolute_difference_in_changes_between_members_as_percent_of_their_mean_size": 3.7}, "PBEsol against r²SCAN": {"on_each_member's_sign": {"agree": 4, "disagree": 0}, "on_each_pair's_order": {"agree": 5, "disagree": 0, "too_close_to_tell": 1}, "mean_difference": -0.0775, "mean_absolute_difference_as_percent_of_the_mean_size": 7.2, "mean_absolute_difference_in_changes_between_members_as_percent_of_their_mean_size": 3.1}}}, {"quantity": "shift from the substrate's own line, of a surface atom that the species has changed, in eV", "methods_and_checks": ["Plane-wave PAW DFT in VASP 6.6.1, as the difference of total energies with and without a core hole, corrected on a surface for the hole's periodic images. Each functional takes the same structure, which r²SCAN+rVV10 in our DFT code relaxed, mostly from a learned potential's proposal. Each element's binding energies are tied to one measured line, so the functionals' agreement on their size shows little, and it's their changes between members that test them. The runs have a frozen core, and on our test molecules r²SCAN's 2p shifts of Al, Si, P and S were on average 6 to 7% larger than all-electron PySCF's, by up to 0.6 eV, and some metals' were off by as large a share or more. A small shift whose initial- and final-state parts nearly cancel can be off by a larger one. A member with unlike atoms of an element gives the sort that its note names. Unless the quantity names an element, that atom can be of another element from one member to the next, as the one that binds comes first. Outside metals each face has its own zero, its vacuum level, so a change of binding energy between faces includes that of their potentials, and spectra wouldn't show it as it stands. Members can differ in their site and coverage, and their own records have the known errors."], "members": [{"member": "amorphous SiO₂ with 4.1 Si–CH₃ per nm²", "note": "2p3/2 of surface Si bonded to 4 O, and to C of the species; its sort is unchecked against measurements", "r²SCAN": -0.4, "HSE06": -0.37, "PBEsol": -0.39}, {"member": "amorphous SiO₂ with 4.1 F per nm²", "note": "2p3/2 of surface Si bonded to 4 O, and to C of the species; its sort is unchecked against measurements", "r²SCAN": -0.59, "HSE06": -0.57, "PBEsol": -0.58}, {"member": "amorphous SiO₂ with 4.1 OH per nm²", "note": "2p3/2 of surface Si bonded to 4 O, and to C of the species; its sort is unchecked against measurements", "r²SCAN": -0.42, "HSE06": -0.41, "PBEsol": -0.38}, {"member": "dried amorphous SiO₂, with strained, exposed Si and 1.4 free OH per nm²", "note": "2p3/2 of surface Si bonded to 4 O, and to C of the species; its sort is unchecked against measurements", "r²SCAN": -0.13, "HSE06": -0.09, "PBEsol": -0.12}], "agreement": {"margin": 0.1, "all methods": {"on_each_member's_sign": {"agree": 3, "disagree": 0, "too_close_to_tell": 1}, "on_each_pair's_order": {"agree": 5, "disagree": 0, "too_close_to_tell": 1}}, "HSE06 against r²SCAN": {"on_each_member's_sign": {"agree": 3, "disagree": 0, "too_close_to_tell": 1}, "on_each_pair's_order": {"agree": 5, "disagree": 0, "too_close_to_tell": 1}, "mean_difference": 0.025, "mean_absolute_difference_as_percent_of_the_mean_size": 6.5, "mean_absolute_difference_in_changes_between_members_as_percent_of_their_mean_size": 7.1}, "PBEsol against r²SCAN": {"on_each_member's_sign": {"agree": 4, "disagree": 0}, "on_each_pair's_order": {"agree": 5, "disagree": 0, "too_close_to_tell": 1}, "mean_difference": 0.0175, "mean_absolute_difference_as_percent_of_the_mean_size": 4.5, "mean_absolute_difference_in_changes_between_members_as_percent_of_their_mean_size": 6.4}}}]}